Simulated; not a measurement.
{"formula": "AgHg2AlTe4", "space_group": "I-42m", "property": "orbital make-up of the electronic states", "method": {"name": "r²SCAN+rVV10, with Löwdin's projections of the states", "program": "our DFT code", "known_error": "In our tests on 61 crystals, our DFT code and VASP agreed within 0.05 eV on a centre and 1 point on a share nine times in ten, but another choice of orbitals often changes a share by 10 to 60% of itself, and typically moves a centre by 0.1 eV, or by 0.3 for an early metal's d and 0.7 for a metal's p."}, "notes": ["Our DFT code projects the states on free atoms' orbitals, made orthogonal by Löwdin's method, and our own script averages over energy, so counts and shares are approximate.", "A shell's centre is the mean energy of the middle 80% of its filled states, over all its element's atoms, and its marks are the means around their 10% and 90% points. Its count includes its share of the bonds, so a formally empty shell has one too.", "Energies are from the valence-band top, and states are counted down to −12 eV, or −17 for Hg 5d, Al 3p, Te 5s and Te 5p. A shell may have gaps between its marks, so its centre is a mean and needn't be a level. Weight in a distant band can pull a mark far out, and the centre too.", "The shares of the highest filled and the lowest empty state are means over any states that are degenerate with them. Those within 0.3 eV can differ, since a flatter band nearby can outweigh that state.", "These states are calculated without spin–orbit coupling, which would split Hg 5d and Te 5p, and could mix or swap the make-up of the band edges.", "The remaining notes are on the crystal's structure and ground state.", "The ground state's two gaps alone don't show whether spin–orbit coupling has inverted the bands.", "r²SCAN+rVV10 puts Cu's and Ag's filled d levels too high, so such a compound's gap is typically 0.6 to 1.1 eV too narrow, and can close.", "With spin–orbit coupling a gap in r²SCAN+rVV10 is usually too narrow, unless the bands are inverted, so it needn't be nearer the real one than the gap without."], "caution": "Some of these results are doubtful; see the notes after them.", "structure": {"cell": {"a": 6.434, "c": 12.532}, "sites": [["Ag", "2a", 0, 0, 0], ["Hg", "4d", 0, 0.5, 0.25], ["Al", "2b", 0, 0, 0.5], ["Te", "8i", 0.2401, 0.2401, 0.3833]], "relaxed_in": "r²SCAN+rVV10", "starting_structure": "a calculated one from the Alexandria database"}, "values": {"filled_shells": {"Ag 4d": {"electrons_per_atom": 9.9, "centre_eV": -3.7, "lower_mark_eV": -4.4, "upper_mark_eV": -2.0}, "Hg 5d": {"electrons_per_atom": 10.0, "centre_eV": -6.94, "lower_mark_eV": -7.2, "upper_mark_eV": -6.2}, "Al 3p": {"electrons_per_atom": 1.8, "centre_eV": null, "lower_mark_eV": null, "upper_mark_eV": -1.8}, "Te 5s": {"electrons_per_atom": 1.8, "centre_eV": -11.26, "lower_mark_eV": -11.8, "upper_mark_eV": -7.2}, "Te 5p": {"electrons_per_atom": 4.7, "centre_eV": -2.51, "lower_mark_eV": -5.6, "upper_mark_eV": -0.6}}, "shares_within_0.3_eV_of_the_valence_band_top_percent": {"Te 5p": 82, "Ag 4d": 9, "Hg 5d": 4, "Al 3p": 1, "the rest": 4}, "shares_within_0.3_eV_of_the_conduction_band_bottom_percent": {"Te 5p": 22, "Te 5s": 21, "Ag 4d": 1, "the rest": 56}, "shares_of_the_highest_filled_state_percent": {"Te 5p": 81, "Ag 4d": 10, "Hg 5d": 4, "Al 3p": 2, "the rest": 4}, "shares_of_the_lowest_empty_state_percent": {"Te 5s": 26, "Te 5p": 11, "the rest": 63}}, "ground_state": {"method": "r²SCAN+rVV10", "program": "our DFT code", "energy_above_hull_meV_per_atom": 2, "magnetic_order": "none"}, "notes_on_the_results": {"notes": ["Part of Al 3p lies far down, among the s bands, which pull its lower mark down to −11.4 eV, and can pull its centre too, which comes out at −5.20 eV, so neither is given as a value.", "At the conduction-band bottom the band is so light that few k-points lie near it, so the shares within 0.3 eV of it may be off by 10 points.", "The rest of the states lies in shells that aren't named, such as most elements' outer s, or in no orbital, as between the atoms. At the conduction-band bottom it is so large that the named shells are a poor description. Most metals' empty p shells aren't projected on, so their neighbours' counts and shares take in part of that weight."]}, "run_times": {"this_property": ["Our DFT code, r²SCAN+rVV10 single point with density of states (8 atoms, 5×5×5 k-mesh, 10×10×10 k-mesh for the density of states): 18 s on 16 vCPUs (AMD EPYC)."]}}